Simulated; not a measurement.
{"step": "CCHCH2CCCHCHC* → CCH2CHC* + CCHCHC*", "face": "Ir(111)", "about": "Part of a network of reactions for the thermal atomic layer deposition of Ir on itself. The slab was cut from the crystal at rev-vdW-DF2's lattice (a = 3.859 Å), and is 11.1 Å thick, with its lowest 67% of atoms held. In rev-vdW-DF2's tests of this slab with Cl, CO and an adatom, a finer k-mesh than the energies' moved an energy of adsorption by up to 0.02 eV (1.0%), a wider cell (where the site was the same) by 0.05 eV (2.3%), and more held layers by 0.06 eV (2.9%), where the percentages are of those energies' mean size.", "method": "Plane-wave PAW DFT in our DFT code. rev-vdW-DF2 made the structures and vibrations, from starts that learned potentials proposed, and r²SCAN+rVV10, optB88-vdW and RPBE are single points on those structures. optB88-vdW is close kin to rev-vdW-DF2, so their agreement shows little, and RPBE has no dispersion, so it binds large fragments too weakly. A star marks what is adsorbed. Each fragment is alone in its cell on a clean face, where a film that grows is crowded and rough. Energies are electronic, with no zero-point energy unless they say so. The slab is Ir96, with its lowest 64 atoms held, in a cell of 1.03 nm² by 27.5 Å, with a dipole correction. Its k-mesh is 2×2 shifted for structures and 3×3 shifted for energies, which are extrapolated from a Gaussian smearing of 0.2 eV. Each energy had a search for lower electronic states. rev-vdW-DF2's also tested for a magnet, and the other methods have spin only where it found one. Wavenumbers are with the slab held still, so by the reduced mass the stretch of a bond to one of its atoms is too low, by up to about half where that atom is much the lighter. Reactants and products are each at their lowest found, and apart, from runs that aren't among those timed here. Atoms count as bonded within 1.22 times the sum of their covalent radii plus 0.1 Å, and hollows of different stacking aren't told apart.", "search": "The learned potential PET-MAD began 18 scans and 40 guesses with the bonds half made, and refined the lowest, which it also tried at 24 other places. Another learned potential climbed from 32 copies of the lowest tops. DFT tried 4 of the lowest paths, and a lower one may exist. Moves between sites and conformers are taken to be faster than the step. One calculator jumped between all these structures, which is the likely cause of any warning on its trajectory's energy.", "known_errors": ["Against 15 barriers of small molecules on Ru, Rh, Ir and NiAl, derived from measurements (three are those of functionals that match molecular beams, one of them RPBE), the mean absolute error was 0.41 eV (46% of the mean size) in rev-vdW-DF2, 0.50 (55%) in r²SCAN+rVV10, 0.35 (39%) in optB88-vdW and 0.16 (18%) in RPBE. On average rev-vdW-DF2 put the 7 from the gas 0.56 eV (77%) too low, the 5 splittings on the surface 0.29 eV (31%) too low and the 3 recombinations 0.28 eV (22%) too high. In rev-vdW-DF2, 29 differences between them of over 0.2 eV (0.87 on average) were 58% off, and 86% had the right sign. So rev-vdW-DF2 missed our pass mark (0.2 eV and 25%, with differences under 50% off and 85% right in sign). RPBE met it. Trends between faces are barely tested. No measured case had a halogen, a precursor or a large ligand, or was on Mo or a silicide.", "A random 162 steps were searched again on PET-MAD alone, about three times as hard and from another seed. In rev-vdW-DF2 its top was over 0.1 eV lower (about 14% of a typical barrier) in 24, and that much higher in 11. Only 10 of the lower ones were converged saddles that lead to the products, and those were at most 0.5 eV lower.", "As a test of the program alone, VASP made r²SCAN+rVV10 single points on the same structures for 1099 steps of smaller fragments without spin. Its barriers differed from our DFT code's by a mean 0.004 eV (0.6% of their mean size), and by at most 0.03."], "outcome": "The top is a saddle that was converged on DFT's forces, with a negative curvature along its mode. DFT relaxations from its two sides gave the structures before and after it. Those could stop at 0.05 eV/Å, so either may be a shelf and no true minimum.", "top_above_the_reactants_eV": {"rev-vdW-DF2": 1.53, "r²SCAN+rVV10": 1.6, "optB88-vdW": 1.6, "RPBE": 1.57, "range": "0.07 eV, 4% of their mean size (0.07 eV without RPBE)"}, "reaction_energy_eV": {"rev-vdW-DF2": -0.06, "r²SCAN+rVV10": -0.23, "optB88-vdW": 0.13, "RPBE": 0.07, "range": "0.36 eV, 294% of their mean size (0.36 eV without RPBE)", "signs": "differ"}, "rates": {"about": "By transition-state theory, at kT/h over the highest in free energy of the top and the two sides, with no tunnelling, diffusion or count of equivalent paths. Where two fragments meet, a constant is per site, and is to be multiplied by both coverages. The adsorbate's atoms vibrate harmonically on a rigid slab, with imaginary modes and those under 50 cm⁻¹ raised to that, which understates the entropy of what is loosely bound.", "°C": [200, 300, 400], "forward": {"rev-vdW-DF2_zero_point_change_to_the_top_eV": -0.1, "rev-vdW-DF2_prefactor_over_the_top_at_300_°C_per_s": "1.2e+13", "log10_rate_constant_per_s": {"rev-vdW-DF2": [-2.2, 0.5, 2.4], "r²SCAN+rVV10": [-2.9, -0.1, 1.9], "optB88-vdW": [-3.0, -0.1, 1.9], "RPBE": [-2.7, 0.2, 2.1], "range": [0.8, 0.6, 0.5], "range_without_RPBE": [0.8, 0.6, 0.5]}}, "backward": {"rev-vdW-DF2_zero_point_change_to_the_top_eV": -0.04, "rev-vdW-DF2_prefactor_over_the_top_at_300_°C_per_s": "2.1e+13", "log10_rate_constant_per_s": {"rev-vdW-DF2": [-3.3, -0.3, 1.7], "r²SCAN+rVV10": [-5.8, -2.4, 0.0], "optB88-vdW": [-2.0, 0.8, 2.7], "RPBE": [-2.3, 0.5, 2.4], "range": [3.8, 3.2, 2.7], "range_without_RPBE": [3.8, 3.2, 2.7]}}}, "in_rev-vdW-DF2": {"apart": {"CCHCH2CCCHCHC*": "C to 3 Ir (×2); C to 1 Ir (×2); C to 2 Ir", "CCH2CHC*": "C to 3 Ir (×2); C to 1 Ir", "CCHCHC*": "C to 3 Ir (×2); C to 1 Ir (×2)"}, "along_the_path": {"before": {"eV_against_the_top_on_the_structures_mesh": -1.45, "parting_C6–C7_Å": 1.41, "bonded": "C to 3 Ir (×2); C to 1 Ir (×2); C to 2 Ir"}, "top": {"eV_against_the_top_on_the_structures_mesh": 0.0, "parting_C6–C7_Å": 2.01, "bonded": "C to 3 Ir (×2); C to 2 Ir (×2); C to 1 Ir"}, "after": {"eV_against_the_top_on_the_structures_mesh": -1.17, "parting_C6–C7_Å": 2.88, "bonded": "C to 3 Ir (×4); C to 1 Ir"}}, "at_the_top": {"bonds_to_the_slab_Å": {"C1–Ir(s)": [2.03, 2.04, 2.08], "C6–Ir(s)": [1.99, 2.04], "C7–Ir(s)": [1.94, 2.05], "C11–Ir(s)": [2.22], "C13–Ir(s)": [1.99, 2.03, 2.1]}, "own_bonds_Å": {"C1–C2": 1.43, "C2–C4": 1.4, "C4–C6": 1.42, "C7–C8": 1.51, "C8–C11": 1.53, "C11–C13": 1.43}, "bader_charge_e": -1.03, "bader_charges_e": {"C1": -0.37, "C2": 0.01, "C4": 0.02, "C6": -0.3, "C7": -0.28, "C8": 0.08, "C11": -0.06, "C13": -0.37}, "work_function_eV": {"clean": 5.75, "with_it": 4.55}, "d_band_centre_of_the_bonded_atoms_when_clean_eV": -2.13, "largest_move_of_a_slab_atom_Å": 0.27, "wavenumbers_cm-1": "554i 119 178 207 274 317 332 377 410 443 470 484 504 516 525 599 611 711 772 821 855 885 945 1060 1075 1124 1134 1154 1189 1210 1314 1330 1352 1393 2929 2981 3044 3064 3081", "structure_Å": "C1 0.00 0.00 1.36; C2 -0.40 0.40 2.67; H3 -0.40 -0.30 3.52; C4 -0.90 1.70 2.78; H5 -1.34 2.10 3.69; C6 -0.83 2.45 1.57; C7 0.17 4.19 1.50; C8 0.37 5.04 2.73; H9 -0.48 4.94 3.42; H10 1.29 4.75 3.26; C11 0.41 6.48 2.20; H12 -0.22 7.20 2.71; C13 1.42 6.99 1.32; Ir(s) 1.37 -0.86 0.13; Ir(s) 0.02 1.53 0.01; Ir(s) -1.37 -0.86 0.05; Ir(s) -1.44 3.88 0.26; Ir(s) 1.43 3.82 0.08; Ir(s) -0.10 6.27 0.05; Ir(s) 2.78 6.21 0.09; Ir(s) 1.35 8.63 0.12"}}, "run_times": ["a search for a fragment's poses with the learned potential PET-MAD (109 atoms): 1,219 s on 16 vCPUs (AMD EPYC).", "a search for a step's saddles with the learned potential PET-MAD (109 atoms): 695 s on 16 vCPUs (AMD EPYC).", "rev-vdW-DF2 search for a saddle and its ends in our DFT code, with the learned potential PET-MAD choosing the steps, 2 runs (109 atoms): 714 to 1,219 s each on 16 vCPUs (AMD EPYC).", "rev-vdW-DF2 relaxation of a slab in our DFT code (96 atoms): 58 s on 16 vCPUs (AMD EPYC).", "rev-vdW-DF2 single point on a slab in our DFT code, with a search for lower electronic states, 3 runs (96 to 109 atoms): 30 to 745 s each on 16 vCPUs (AMD EPYC).", "r²SCAN+rVV10 single point on a slab in our DFT code, with a search for lower electronic states, 2 runs (96 to 109 atoms): 206 to 272 s each on 16 vCPUs (AMD EPYC).", "optB88-vdW single point on a slab in our DFT code, with a search for lower electronic states, 2 runs (96 to 109 atoms): 52 to 102 s each on 16 vCPUs (AMD EPYC).", "RPBE single point on a slab in our DFT code, with a search for lower electronic states, 2 runs (96 to 109 atoms): 39 to 81 s each on 16 vCPUs (AMD EPYC).", "searches for saddles and their ends with a learned potential, and not DFT (109 atoms): 19 s on one shared H100.", "rev-vdW-DF2 force constants of an adsorbate by finite differences in our DFT code, 3 runs (109 atoms): 787 to 1,173 s each on 16 vCPUs (AMD EPYC)."]}